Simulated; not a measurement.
{"formula": "Sr6Ag5", "space_group": "Immm", "property": "optical response and colour of a metal", "method": {"name": "r²SCAN", "program": "dft", "known_error": "In our tests on 21 metals, its reflectance near 633 nm missed the measured one by 4 percentage points in the median, but by 19 to 28 in copper, TiN and AuAl₂, and in an earlier test by 38 in VN."}, "notes": ["The spectrum is that of independent particles, without local fields or spin–orbit coupling. The free electrons' damping isn't calculated, but taken as 0.1 eV. The transitions between bands are smeared by 0.1 eV, and their lifetimes, which would smooth peaks and dips, are left out.", "A reflectance is a flat surface's at normal incidence, and the colour is that of its mirror reflection in daylight. They and ε are means over polarisations. The film is free-standing and has that mean ε, and the sunlight is AM1.5G. The sphere is far smaller than the wavelength, and a value for a range is a mean over photon energy.", "r²SCAN puts the filled d bands of Ag too high, so any transitions from them begin too low, in a true metal by some tenths of an eV.", "The lowest plasmon is taken as the first energy at which ε₁ rises through zero with an ε₂ under 2, or under 5 if that zero is sharp. The strongest peak of energy loss can lie far higher."], "values": {"unscreened_plasma_energy_of_free_electrons_eV": 3.47, "least_unscreened_plasma_energy_over_polarisations_eV": 2.98, "polarisation_of_plasmon_and_onset": "along b", "lowest_plasmon_eV": 7.28, "interband_onset_eV": null, "reflectance_percent": {"450 nm": 43, "550 nm": 44, "633 nm": 53, "650 nm": 54}, "permittivity_at_633_nm": {"ε1": -4.0, "ε2": 6.3}, "interband_ε2": {"0.5 eV": 69, "0.75 eV": 30, "1 eV": 16, "1.25 eV": 11, "1.5 eV": 7.4, "2 eV": 6.0, "3 eV": 5.2, "5 eV": 2.9}, "plasmonic_quality_−ε1/ε2_at_633_nm": 0.64, "colour_CIELAB": {"L*": 74, "a*": 4, "b*": 3, "C*": 5}, "sunlight_absorbed_by_an_opaque_piece_percent": 37, "daylight_through_a_10_nm_film_percent": 53, "width_of_hyperbolic_range_eV": 0.0, "absorption_of_a_small_sphere_in_water_um2_per_um3": {"400 to 700 nm": 43, "700 to 1350 nm": 9.2}, "mean_interband_ε2_from_800_to_2500_nm": 22}, "structure": {"cell": {"a": 5.515, "b": 7.813, "c": 16.527}, "sites": [["Sr", "4g", 0, 0.2472, 0], ["Sr", "8l", 0, 0.2515, 0.3324], ["Ag", "2b", 0, 0.5, 0.5], ["Ag", "4i", 0, 0, 0.1668], ["Ag", "4j", 0.5, 0, 0.3331]], "relaxed_in": "r²SCAN", "starting_structure": "a calculated one from the Alexandria database"}, "ground_state": {"method": "r²SCAN", "program": "dft", "energy_above_hull_meV_per_atom": 69, "magnetic_order": "none"}, "notes_on_the_results": {"notes": ["The free electrons' plasma energy is 3.47 eV (3.0 along a, 4.0 along b and 3.3 along c). The plasmon is given for light polarised along b, where the crystal conducts best. That polarisation's ε₁ first rises through zero at 4.16 eV, but with an ε₂ of 2.6 that is too damped to count as a plasmon. With such a loss a zero counts only if its width is under a fifth of its energy, and this one's width is 2.35 eV. The lowest zero that is sharp, or has little loss, is the plasmon at 7.28 eV. By axis, the lowest plasmons are: 7.26 eV (a zero at 4.45 eV is too damped) along a, 7.28 eV (a zero at 4.16 eV is too damped) along b and 7.26 eV (a zero at 4.31 eV is too damped) along c.", "For light polarised along b, the ε₂ of the transitions between bands is already over 1 at 0.3 eV, the lowest energy that is looked at, so no onset is given. A clear window, in which it stays under 1 just above the plasmon, is looked for only where the plasmon lies under 5 eV.", "At 633 nm, depending on the polarisation, it reflects 52% along a, 51% along b and 55% along c, a contrast of 4 points.", "Between 0.5 and 5 eV, a small sphere of it in water absorbs with its most prominent peak at 3.76 eV, where its cross-section for each volume is 85 μm² per μm³ and ε is −1.4 + 3.2i. The sphere's plasmon needs ε₁ near −3.5 and a small ε₂.", "From 4.16 eV to 4.45 eV, ε₁ is negative for one polarisation and positive for another, and that is the widest of several such stretches. But to count as hyperbolic it has to be larger in size than ε₂ in both, and no such range is 0.05 eV wide. Within that stretch it comes nearest at 4.38 eV, where ε is −0.17 + 2.8i along a, 0.18 + 2.8i along b and 0.15 + 2.5i along c."]}, "run_times": {"this_property": ["r²SCAN single point with independent-particle optics (11 atoms, 200 k-points, 100-point k-mesh for the optics, 207 bands, k·p interpolation between the k-points): 4.3 min on 4 vCPUs (Intel Xeon)."]}}